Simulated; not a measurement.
{"formula": "Na3Y2ScS6", "space_group": "C2/m", "property": "electric field gradients and quadrupole couplings", "method": {"name": "r²SCAN", "program": "dft", "known_error": "In our tests on 74 crystals, 83 quadrupole couplings of various elements lay typically 10% from the measured ones, and within 25% four times in five, though small ones can be far off."}, "notes": ["The gradients are for atoms at rest. Vzz is the tensor's principal value of largest size. A coupling is the size of eQVzz/h, for the isotope's tabulated quadrupole moment Q (Stone, IAEA, INDC(NDS)-0833, 2021). A site's number counts its element's sites in the structure's order.", "The remaining notes are on the crystal's structure and ground state.", "The gap in r²SCAN is typically 20 to 30% too narrow, by our tests."], "caution": "Some of these results are doubtful; see the notes after them.", "values": {"sites": {"Na1": {"Vzz_1e21_V_per_m2": 0.37, "asymmetry": 0.93, "Vzz_axis": "towards a neighbouring S", "isotope": "23Na", "quadrupole_coupling_size_MHz": 0.936, "highest_NQR_line_MHz": 0.531}, "Na2": {"Vzz_1e21_V_per_m2": -0.27, "asymmetry": 0.15, "Vzz_axis": "at 26° to its shortest bond (to S)", "isotope": "23Na", "quadrupole_coupling_size_MHz": 0.682, "highest_NQR_line_MHz": 0.342}, "Y": {"Vzz_1e21_V_per_m2": 1.79, "asymmetry": 0.08}, "Sc": {"Vzz_1e21_V_per_m2": -0.184, "asymmetry": 0.66, "isotope": "45Sc", "quadrupole_coupling_size_MHz": 0.977, "highest_NQR_line_MHz": 0.2}, "S1": {"Vzz_1e21_V_per_m2": 1.32, "asymmetry": 0.13, "isotope": "33S", "quadrupole_coupling_size_MHz": 2.22, "highest_NQR_line_MHz": 1.11}, "S2": {"Vzz_1e21_V_per_m2": 1.32, "asymmetry": 0.02, "isotope": "33S", "quadrupole_coupling_size_MHz": 2.21, "highest_NQR_line_MHz": 1.1}}}, "structure": {"cell": {"a": 6.766, "b": 11.721, "c": 6.98, "beta": 108.88}, "sites": [["Na", "2a", 0, 0, 0], ["Na", "4g", 0, 0.3329, 0], ["Y", "4h", 0, 0.1666, 0.5], ["Sc", "2d", 0, 0.5, 0.5], ["S", "4i", 0.2539, 0, 0.7236], ["S", "8j", 0.2355, 0.3394, 0.7249]], "relaxed_in": "r²SCAN", "starting_structure": "a calculated one from the Alexandria database"}, "ground_state": {"method": "r²SCAN", "program": "dft", "energy_above_hull_meV_per_atom": 8, "magnetic_order": "none"}, "notes_on_the_results": {"notes": ["Where the asymmetry is near 1, Vzz's sign and axis say little."]}, "run_times": {"this_property": ["r²SCAN single point with electric field gradients (12 atoms, 160 k-points): 26 s on 4 vCPUs (Intel Xeon)."]}}